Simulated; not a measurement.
{"formula": "Fe(CF3SO3)2·6H2O", "space_group": "P-1", "property": "magnetic ordering temperature, exchange couplings and magnons", "method": {"name": "r²SCAN+U+rVV10 (U = 2.5 eV on Fe) fit to collinear orders' energies, with a classical Monte Carlo", "program": "The DFT code and UppASD 6.0.2", "known_error": "On oxides and fluorides with a U it was mostly too low, and came within a quarter of the measured ordering temperature for 7 of 9 in our first test but only 1 of 11 in a second, where it gave 0.1 to 2 times the measured one, and it was far too high for a ferromagnetic iodide."}, "notes": ["These values belong to the calculated collinear order, which may well not be the real one, and another order would have others.", "The couplings are from the energies of collinear orders, with the relaxed crystal held. 15 runs were made, in cells of up to 140 atoms. The k-meshes have 8 to 18 points.", "The model leaves out anisotropy, which can hold a collinear order against a small gain.", "The Curie–Weiss temperature is much rougher than an ordering temperature, and can have the wrong sign where couplings compete.", "A coupling's neighbours are the number of such pairs that an atom of its first site has, on average.", "With the same couplings, quantum spins S would have mean-field and Curie–Weiss temperatures (S + 1)/S times as large as these classical ones.", "With a U the couplings and magnons may still be too strong. Classical spins order too low, which can hide that in the temperature.", "The remaining notes are on the crystal's structure and ground state.", "In our tests on oxides, the gap in r²SCAN with a U missed measured ones by 0.5 eV on average, and was about as often too wide as too narrow.", "r²SCAN+U+rVV10 can choose the wrong magnetic order, or give one to a crystal that really has none.", "With a U, an order of the d orbitals can distort a crystal far more than it really does."], "caution": "Some of these results are doubtful; see the notes after them.", "values": {"curie_temperature_K": null, "mean_field_temperature_K": null, "curie_weiss_temperature_K": -0.14, "model_keeps_the_order": false, "magnon_bandwidth_meV": null, "mean_spins_with_what_they_induce_μB": {"Fe": 4.0}, "chief_couplings": [{"pair": "Fe–Fe", "distance_Å": 6.47, "neighbours": 2, "J_meV": 0.0}, {"pair": "Fe–Fe", "distance_Å": 6.6, "neighbours": 2, "J_meV": -0.02}, {"pair": "Fe–Fe", "distance_Å": 9.11, "neighbours": 2, "J_meV": 0.0}]}, "structure": {"cell": {"a": 6.47, "b": 6.602, "c": 9.273, "alpha": 74.31, "beta": 69.9, "gamma": 88.3}, "sites": [["Fe", "1a", 0, 0, 0], ["H", "2i", 0.0935, 0.4171, 0.8253], ["H", "2i", 0.1215, 0.814, 0.7714], ["H", "2i", 0.1343, 0.1776, 0.1803], ["H", "2i", 0.1368, 0.6543, 0.1739], ["H", "2i", 0.437, 0.9137, 0.8962], ["H", "2i", 0.4423, 0.1603, 0.8452], ["C", "2i", 0.2729, 0.237, 0.4565], ["S", "2i", 0.4468, 0.3991, 0.2564], ["O", "2i", 0.0006, 0.9035, 0.8007], ["O", "2i", 0.0361, 0.6801, 0.1144], ["O", "2i", 0.3287, 0.6187, 0.7438], ["O", "2i", 0.3458, 0.0328, 0.9058], ["O", "2i", 0.3685, 0.6096, 0.2485], ["O", "2i", 0.3972, 0.2992, 0.1484], ["F", "2i", 0.0613, 0.2695, 0.4779], ["F", "2i", 0.3039, 0.0341, 0.4658], ["F", "2i", 0.3254, 0.2878, 0.5694]], "relaxed_in": "r²SCAN+U+rVV10 (U = 2.5 eV on Fe)", "starting_structure": "a measured one from the Crystallography Open Database"}, "ground_state": {"method": "r²SCAN+U+rVV10", "program": "dft", "energy_above_hull_meV_per_atom": 122, "magnetic_order": "ferromagnetic", "kind_of_order_is_decided_in_this_method": false}, "notes_on_the_results": {"notes": ["They are fitted to E = −Σ J e·e over pairs of unit vectors, so a positive J favours parallel spins. There are 6 couplings, out to 9.4 Å, which take in those of longer bonds. Of the couplings, 3 are too small to tell from none, and taken as none. The fit misses the energies by 0.00 meV per spin, where those energies span 0.04 meV per spin.", "All of one atom's couplings add up to: Fe −0.04 meV.", "Cooled in UppASD, the model ends in a spiral or canted state, 0.04 meV per spin below this order. In that state the Fe–Fe pairs at 6.60 Å that are parallel in this order have a mean cosine of −1.00, and the Fe–Fe pairs at 9.11 Å that are parallel in this order have a mean cosine of −1.00.", "In a classical Monte Carlo (UppASD) the cooled state orders at 0.05 K, against 0.17 K in mean field. Since that state isn't the collinear order that was calculated, neither of its temperatures is given as a value. In one direction its order has next to no stiffness, since its layers or chains are hardly coupled or since couplings cancel, and a lone layer or chain of such spins never quite orders. So the Monte Carlo's figure is only an estimate: the temperature at which the order spreads across the finite sample that was simulated, or across one of its layers. Whether and where the real crystal orders would depend on its anisotropy and on quantum fluctuations, which are left out.", "The remaining notes are on the crystal's structure and ground state.", "Its volume ends 13% smaller than in the measured structure from which it began. The calculation leaves out thermal and zero-point expansion.", "The crystal's relaxation began in space group C2/m with 35 atoms in the primitive cell, and didn't keep that symmetry.", "The magnetic order is undecided, since the lowest states are too close to rank with confidence."]}, "run_times": {"this_property": ["r²SCAN+U+rVV10 single point, 15 runs (spin-polarised): from 17 s (70 atoms, 18 k-points) to 46 s (140 atoms, 12 k-points) on 16 vCPUs (AMD EPYC), summing to 7.9 min.", "UppASD, classical Heisenberg Monte Carlo temperature scan with the model's ground state (2 spins and 6 couplings per cell, supercells of some thousands of spins): 74 s on 16 vCPUs (AMD EPYC).", "Together these used 2.4 vCPU-hours."]}}